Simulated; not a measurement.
{"formula": "LaYAl3", "space_group": "Cmcm", "property": "relaxed structure and formation energy", "method": {"name": "r²SCAN", "program": "dft", "known_error": "On alloys and other crystals with few anions or none in our tests, it missed measured formation enthalpies by 0.05 eV per atom and volumes by 1.5% on average. Its competing phases and elements may have used any of our builds. Put on one zero, their energies agreed within 0.13 meV per atom in nine of ten, but about one magnetic run in fifty ended in another state."}, "notes": ["A learned potential took the relaxation's first steps, and DFT finished it. No distortion of lower symmetry was looked for, except any that an order of spins or orbitals brings, so the crystal may be unstable against one.", "The hull is built from a list of measured and predicted phases of these elements, in the same method. Most of those were relaxed by a learned potential and then loosely by DFT, which in a few left the potential's cell as it was.", "In our tests the cohesive energies of 22 transition metals missed by 0.4 eV per atom on average, and a compound carries its elements' errors in proportion.", "The states at the Fermi level are averaged over about 0.1 eV.", "A label such as Al1 counts that element's sites, in the structure's order.", "The formation energy is relative to double hcp La, hcp Y (ferromagnetic in r²SCAN, unlike the real metal; the moments lower that metal by about 40 meV per Y atom) and fcc Al.", "Our list of phases has no other structure of this formula, so none was compared."], "structure": {"cell": {"a": 4.441, "b": 26.592, "c": 4.356}, "sites": [["La", "4c", 0, 0.0748, 0.25], ["Y", "4c", 0, 0.7956, 0.25], ["Al", "4c", 0, 0.3783, 0.25], ["Al", "4c", 0, 0.4755, 0.25], ["Al", "4c", 0, 0.6765, 0.25]], "relaxed_in": "r²SCAN", "before_relaxation": {"source": "a calculated one from the Alexandria database", "space_group": "Cmcm", "cell": {"a": 4.295, "b": 26.833, "c": 4.399}, "sites": [["La", "4c", 0, 0.0743, 0.25], ["Y", "4c", 0, 0.794, 0.25], ["Al", "4c", 0, 0.3785, 0.25], ["Al", "4c", 0, 0.4756, 0.25], ["Al", "4c", 0, 0.676, 0.25]]}}, "values": {"formation_energy_eV_per_atom": -0.487, "energy_above_hull_meV_per_atom": 48, "cohesive_energy_eV_per_atom": 4.25, "band_gap_eV": 0.0, "states_at_fermi_level_per_eV_per_atom": 0.53, "unenhanced_sommerfeld_coefficient_mJ_per_K2_per_mol_of_atoms": 1.25, "density_g_per_cm3": 3.99, "volume_Å3_per_atom": 25.72, "magnetic_order": "none", "dimensions_of_bonding": 3, "is_polar": false, "nearest_neighbours_Å": {"Al–Al": 2.54, "Y–Al": 3.12, "La–Al": 3.35}, "neighbours": {"La": "12 Al at 3.35 to 3.50 Å", "Y": "7 Al (2 at 3.12, 1 at 3.17 and 4 at 3.20 Å) and 4 Y at 3.94 Å", "Al1": "3 Al (1 at 2.58 and 2 at 2.62 Å), 2 Y at 3.12 Å and 4 La at 3.35 Å", "Al2": "3 Al (2 at 2.54 and 1 at 2.58 Å) and 6 La (4 at 3.39 and 2 at 3.45 Å)", "Al3": "2 Al at 2.62 Å (112° apart), 5 Y (1 at 3.17 and 4 at 3.20 Å) and 2 La at 3.50 Å"}, "lowest_mixture_of_other_formulas": [{"formula": "YAl2", "space_group": "Fd-3m", "share_of_atoms": 0.6, "formation_energy_eV_per_atom": -0.581, "structure_is_from": "the Materials Project"}, {"formula": "LaAl", "space_group": "Cmcm", "share_of_atoms": 0.4, "formation_energy_eV_per_atom": -0.466, "structure_is_from": "the Materials Project"}], "energy_above_that_mixture_meV_per_atom": 48}, "notes_on_the_results": {"notes": ["No lower state came from starting with parallel or opposed spins."]}, "run_times": {"relaxation_and_ground_state": ["The learned potential PET-MAD, first guess at the structure, which DFT may not use (10 atoms): 10 s on 4 vCPUs (AMD EPYC).", "r²SCAN single point, 10 runs (10 atoms): from 9 s (120 k-points, light settings) to 30 s (120 k-points, spin-polarised, light settings) on 4 vCPUs (AMD EPYC), summing to 3.2 min.", "r²SCAN single point, 4 runs (20 atoms, spin-polarised, light settings): from 13 s to 19 s (both of those: 60 k-points) on 16 vCPUs (AMD EPYC), summing to 64 s.", "r²SCAN relaxation, 3 runs (10 atoms): from 11 s (144 k-points, 4 steps) to 35 s (243 k-points, spin-polarised, 7 steps) on 16 vCPUs (AMD EPYC), summing to 79 s.", "r²SCAN single point with band energies (10 atoms, 243 k-points, bands at 182 k-points): 12 s on 16 vCPUs (AMD EPYC).", "Together these used 55 vCPU-minutes."]}}